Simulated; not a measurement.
{"property": "core-level binding energies and their shifts (XPS)", "surface": "bare W(110)", "species": "Hf(NMe2)4 (tetrakis(dimethylamido)hafnium), after a reaction on the surface. It is split into C8H23HfN4 (bonded to the surface's W) and H (bonded to the surface's W). Within the adsorbate 1 C–H bond opened.", "structure_from": "r²SCAN+rVV10 in our DFT code relaxed it, after a search with a learned potential. That search was for the whole adsorbate and met this product on the way, so other products may lie lower, and the barrier to it wasn't calculated. In that functional it lies at -5.07 eV from the clean slab and the free adsorbate.", "series": ["Core levels of the products of the adsorption of compounds of Hf on bare W(110), changing the ligands", "Core levels of the products of the adsorption of the compounds M(NMe2)4 on bare W(110), changing the central atom M", "Core levels of the products of the adsorption of Hf(NMe2)4 on the close-packed faces of bare metals, changing the metal", "Core levels of the products of the adsorption of Hf(NMe2)4 on the metals, nitrides and oxides that meet in selective deposition, changing the surface"], "slab": "The slab was cut from the bulk crystal, with 4 atomic layers. The lowest 2 are held at the bulk's places. Here its cell has 64 W, Hf, 8 C, 4 N and 24 H in all, on 1.13 nm², which makes 0.88 of the added species per nm².", "definition": "A binding energy is the energy that takes one electron out of that atom's core shell, with the other electrons relaxed and the nuclei held, as in the main line of an X-ray photoelectron spectrum (XPS). It counts from the Fermi level. For a shift from a gas, the clean face's work function is added. A shift is this line less the other, so that a positive one is a higher binding energy. Its initial-state part is the change in the depth of the shell's Kohn–Sham level without a hole, and its final-state part is the rest, which is negative where the hole is better screened. Satellites, multiplets and vibrations are left out.", "method": "Plane-wave PAW DFT in VASP 6.6.1, in r²SCAN, RPBE and PBEsol, all on that one structure, with a cutoff of 450 eV, real-space projectors, Gaussian smearing of 0.15 eV, a Γ-centred 3×3 mesh, and the Coulomb kernel cut off across the vacuum. The PAW files are W_sv_GW, Hf_sv_GW, C, N_GW and H. Each energy is the difference of two self-consistent total energies, with and without the hole (ΔSCF). The hole is spherical and has no spin, and the rest of the core is frozen. The runs have no spin. The electron goes to the Fermi level. Our own classical correction, for a charge and its mirror image with the calculated dipole, takes out the repulsion of the hole's periodic images. Charges are Bader's, from critic2, and count the hole's own. They're only a rough guide to a shift, since a hole makes its atom's basin swell, and the border between two atoms of one element moves easily. So a species' gain of Bader electrons overstates what the hole draws from the slab, most of all where its atom is bonded to the surface. A bond here is a distance within about 0.4 Å of the sum of two covalent radii.", "scale": "The calculation gives only differences, so each functional is made to match one measured line of each element, which no shift depends on: Hf 4f7/2 at 14.2 eV from the Fermi level in hafnium (as given by the X-Ray Data Booklet); N 1s at 405.52 eV in NH3 gas (as given by Jana and Herbert, 2023); C 1s at 290.84 eV in CH4 gas (as given by Wang and Chong, 2025); W 4f7/2 at 31.4 eV from the Fermi level in tungsten (as given by the X-Ray Data Booklet).", "known_errors": "Our lab check was on faces of metals, clean and with atoms or small molecules. r²SCAN missed 19 measured shifts of the substrate's own top atoms by 0.07 eV on average, or 20% of their mean size (RPBE by 0.06 eV and PBEsol by 0.06 eV), and by 0.1 at most, and had the right sign in 15 of the 15 of 0.2 eV or more. It missed 34 binding energies by 0.20 eV on average, or 0.05% (RPBE by 0.26 eV and PBEsol by 0.27 eV), and by 0.7 at most. In a change of those from one species or surface to another it missed by 0.29 eV, or 23% of the changes' mean size. That met our own marks. It had no case like this one, with such a species on this sort of substrate, so these values' errors may be larger. A transition metal's own line in a compound is less sure: r²SCAN missed 6 measured shifts of Ti, Cr, Fe and Co between gases by 0.45 eV on average, or 18% (HSE06 by 0.30 eV). The scale of Hf is set in a metallic crystal, and carries over to other materials less well. On such scales r²SCAN's binding energies of gases were off from measurements by -0.1 to +0.1 eV for Sn, -1.2 to -0.3 eV for Ti, -1.1 to -0.3 eV for Cr, +0.3 to +0.4 eV for Fe and +0.2 to +0.9 eV for Co (at most 0.3%), and no other element was tested. A distance between such a line and another element's has that error too, and shifts between like compounds should be surer. On the molecules by which we chose the PAW files, r²SCAN's shifts differed on average from those of all-electron PySCF, whose whole core relaxes, by 0.04 eV for Hf (2%; 3 molecules; 0.25 eV in the final-state part alone), 0.04 eV for N (1%; 8 molecules; 0.02 eV in the final-state part alone), 0.05 eV for C (1%; 10 molecules; 0.03 eV in the final-state part alone) and 0.07 eV for W (1%; 4 molecules; 0.03 eV in the final-state part alone). In tests on Al, Cu or Ru, a line moved by 0.02 eV on average and 0.07 at most with the holes twice as far apart, at the same coverage (6 holes, in PBEsol); by 0.01 eV on average and 0.02 at most with a finer k-mesh (6 holes, in PBEsol); by 0.04 eV on average and 0.14 at most with a cutoff of 600 eV and exact projectors (6 holes, in r²SCAN). At the top of a tall species the holes' distance moved one by 0.11 eV. No thicker slab of a metal was tested. No shift of a surface species from a free molecule was checked against measurements, and such a one also has the error of the face's vacuum level. The lines are for this coverage, and include the field of the species in the other cells. In three PBEsol tests outside metals, a quarter of the coverage moved a line by 0.14 to 0.37 eV, or 14 to 27% of the species' change to the vacuum level. A line also depends on its structure: bonds 0.02 Å shorter moved one molecule's Hf 4f by 0.22 eV.", "not_calculated": "The lines of 1 further sort of atom in or beside the species.", "substrate": {"about": "Its own lines are of a hole in a supercell of 64 atoms of the bulk crystal, at the slab's calculated lattice. The scales' crystals have lattices of their own, so even a pure metal's line can differ a little from the one that sets its scale.", "binding_energy_eV": {"W 4f7/2": {"r²SCAN": 31.39, "RPBE": 31.39, "PBEsol": 31.39}}, "clean_face's_work_function_eV": {"r²SCAN": 4.92, "RPBE": 4.68, "PBEsol": 4.92}, "work_function_with_the_species_in_r²SCAN_eV": 3.24}, "lines": [{"line": "Hf 4f7/2", "atom": "Hf1", "which_is": "Hf in C8H23HfN4, bonded to 4 N", "atoms_like_it_with_itself": 1, "bond_lengths_ang": {"N": [2.08, 2.14, 2.14, 2.16]}, "height_over_the_clean_face's_outermost_heavy_atom_ang": 2.6, "binding_energy_eV": {"r²SCAN": 15.16, "RPBE": 15.05, "PBEsol": 14.94}, "shifts": [{"from": "free Hf(NMe2)4's Hf bonded to 4 N", "eV": {"r²SCAN": -0.12, "RPBE": -0.27, "PBEsol": -0.06}, "initial-state_part_in_r²SCAN_eV": 2.26, "final-state_part_in_r²SCAN_eV": -2.38}], "in_r²SCAN": {"bader_charge_without_and_with_the_hole_e": [2.15, 1.89], "species'_gain_of_bader_electrons_with_the_hole": 1.07, "correction_for_the_hole's_images_already_included_eV": 0.0}}, {"line": "N 1s", "atom": "N2", "which_is": "N in C8H23HfN4, bonded to 2 C and Hf, and to W of the surface", "atoms_like_it_with_itself": 3, "bond_lengths_ang": {"C": [1.46, 1.47], "Hf": [2.14], "surface W": [2.29]}, "height_over_the_clean_face's_outermost_heavy_atom_ang": 2.3, "binding_energy_eV": {"r²SCAN": 398.82, "RPBE": 398.85, "PBEsol": 398.99}, "shifts": [{"from": "free Hf(NMe2)4's N bonded to 2 C and Hf", "eV": {"r²SCAN": 0.78, "RPBE": 0.63, "PBEsol": 0.77}, "initial-state_part_in_r²SCAN_eV": 2.91, "final-state_part_in_r²SCAN_eV": -2.13}], "in_r²SCAN": {"bader_charge_without_and_with_the_hole_e": [-1.29, -1.22], "species'_gain_of_bader_electrons_with_the_hole": 0.6, "range_of_the_like_atoms'_initial-state_shifts_from_this_one_eV": [-0.15, 0.15], "correction_for_the_hole's_images_already_included_eV": -0.01}}, {"line": "C 1s", "atom": "C3", "which_is": "C in C8H23HfN4, bonded to 2 H and N, and to 3 W of the surface", "atoms_like_it_with_itself": 1, "bond_lengths_ang": {"H": [1.11, 1.13], "N": [1.47], "surface W": [2.34, 2.44, 2.45]}, "height_over_the_clean_face's_outermost_heavy_atom_ang": 1.8, "binding_energy_eV": {"r²SCAN": 285.46, "RPBE": 285.47, "PBEsol": 285.55}, "shifts": [{"from": "free Hf(NMe2)4's C bonded to 3 H and N (the mean of 8 such atoms, at 290.92 eV in r²SCAN, which lie from 290.85 to 290.98)", "eV": {"r²SCAN": -0.54, "RPBE": -0.69, "PBEsol": -0.43}, "initial-state_part_in_r²SCAN_eV": 2.75, "final-state_part_in_r²SCAN_eV": -3.29}], "in_r²SCAN": {"bader_charge_without_and_with_the_hole_e": [-0.15, -0.9], "species'_gain_of_bader_electrons_with_the_hole": 0.7, "correction_for_the_hole's_images_already_included_eV": 0.0}}, {"line": "N 1s", "atom": "N4", "which_is": "N in C8H23HfN4, bonded to 2 C and Hf", "atoms_like_it_with_itself": 1, "bond_lengths_ang": {"C": [1.45, 1.45], "Hf": [2.08]}, "height_over_the_clean_face's_outermost_heavy_atom_ang": 4.7, "doubt": "With a hole in every cell the work function is under 2 eV, so the species probably draws too many electrons. In one such test, putting the holes twice as far apart cut those by 30%, and the line by 0.11 eV. The hole draws much of an electron from the slab, although it lies over 4 Å above the surface. That state may be weak in a spectrum, whose main line would then lie higher.", "binding_energy_eV": {"r²SCAN": 398.18, "RPBE": 398.16, "PBEsol": 398.31}, "shifts": [{"from": "free Hf(NMe2)4's N bonded to 2 C and Hf", "eV": {"r²SCAN": 0.14, "RPBE": -0.06, "PBEsol": 0.09}, "initial-state_part_in_r²SCAN_eV": 1.71, "final-state_part_in_r²SCAN_eV": -1.57}], "in_r²SCAN": {"bader_charge_without_and_with_the_hole_e": [-1.29, -1.18], "species'_gain_of_bader_electrons_with_the_hole": 0.73, "correction_for_the_hole's_images_already_included_eV": -0.14}}, {"line": "C 1s", "atom": "C5", "which_is": "C in C8H23HfN4, bonded to 3 H and N", "atoms_like_it_with_itself": 7, "bond_lengths_ang": {"H": [1.1, 1.1, 1.1], "N": [1.47]}, "height_over_the_clean_face's_outermost_heavy_atom_ang": 3.0, "binding_energy_eV": {"r²SCAN": 285.59, "RPBE": 285.53, "PBEsol": 285.49}, "shifts": [{"from": "free Hf(NMe2)4's C bonded to 3 H and N (the mean of 8 such atoms, at 290.92 eV in r²SCAN, which lie from 290.85 to 290.98)", "eV": {"r²SCAN": -0.41, "RPBE": -0.63, "PBEsol": -0.49}, "initial-state_part_in_r²SCAN_eV": 1.91, "final-state_part_in_r²SCAN_eV": -2.32}], "in_r²SCAN": {"bader_charge_without_and_with_the_hole_e": [0.29, -0.82], "species'_gain_of_bader_electrons_with_the_hole": 0.57, "range_of_the_like_atoms'_initial-state_shifts_from_this_one_eV": [-0.25, 0.15], "correction_for_the_hole's_images_already_included_eV": -0.01}}, {"line": "W 4f7/2", "atom": "W6", "which_is": "surface W bonded to 2 H and 10 W, and to C of the species", "atoms_like_it_with_itself": 1, "bond_lengths_ang": {"H": [2.04, 2.14], "W": "2.70 to 3.15", "species C": [2.44]}, "height_over_the_clean_face's_outermost_heavy_atom_ang": 0.0, "binding_energy_eV": {"r²SCAN": 31.31, "RPBE": 31.31, "PBEsol": 31.31}, "shifts": [{"from": "the substrate's own line", "eV": {"r²SCAN": -0.08, "RPBE": -0.08, "PBEsol": -0.08}, "initial-state_part_in_r²SCAN_eV": 0.05, "final-state_part_in_r²SCAN_eV": -0.13}], "in_r²SCAN": {"bader_charge_without_and_with_the_hole_e": [0.24, -0.34], "correction_for_the_hole's_images_already_included_eV": 0.0}}, {"line": "W 4f7/2", "atom": "W7", "which_is": "surface W bonded to H and 10 W", "atoms_like_it_with_itself": 2, "bond_lengths_ang": {"H": [1.9], "W": "2.68 to 3.16"}, "height_over_the_clean_face's_outermost_heavy_atom_ang": 0.0, "binding_energy_eV": {"r²SCAN": 31.16, "RPBE": 31.17, "PBEsol": 31.17}, "shifts": [{"from": "the substrate's own line", "eV": {"r²SCAN": -0.23, "RPBE": -0.22, "PBEsol": -0.22}, "initial-state_part_in_r²SCAN_eV": -0.13, "final-state_part_in_r²SCAN_eV": -0.1}], "in_r²SCAN": {"bader_charge_without_and_with_the_hole_e": [0.11, -0.48], "range_of_the_like_atoms'_initial-state_shifts_from_this_one_eV": [0.0, 0.05], "correction_for_the_hole's_images_already_included_eV": 0.0}}, {"line": "W 4f7/2", "atom": "W8", "which_is": "surface W bonded to 10 W, and to N and C of the species", "atoms_like_it_with_itself": 1, "bond_lengths_ang": {"W": "2.75 to 3.22", "species N": [2.18], "species C": [2.45]}, "height_over_the_clean_face's_outermost_heavy_atom_ang": 0.1, "binding_energy_eV": {"r²SCAN": 31.42, "RPBE": 31.41, "PBEsol": 31.41}, "shifts": [{"from": "the substrate's own line", "eV": {"r²SCAN": 0.03, "RPBE": 0.02, "PBEsol": 0.02}, "initial-state_part_in_r²SCAN_eV": 0.11, "final-state_part_in_r²SCAN_eV": -0.08}], "in_r²SCAN": {"bader_charge_without_and_with_the_hole_e": [0.23, -0.37], "correction_for_the_hole's_images_already_included_eV": 0.0}}, {"line": "W 4f7/2", "atom": "W9", "which_is": "surface W bonded to 10 W, and to N of the species", "atoms_like_it_with_itself": 2, "bond_lengths_ang": {"W": "2.74 to 3.21", "species N": [2.29]}, "height_over_the_clean_face's_outermost_heavy_atom_ang": 0.1, "binding_energy_eV": {"r²SCAN": 31.17, "RPBE": 31.18, "PBEsol": 31.18}, "shifts": [{"from": "the substrate's own line", "eV": {"r²SCAN": -0.22, "RPBE": -0.21, "PBEsol": -0.21}, "initial-state_part_in_r²SCAN_eV": -0.11, "final-state_part_in_r²SCAN_eV": -0.11}], "in_r²SCAN": {"bader_charge_without_and_with_the_hole_e": [0.14, -0.48], "range_of_the_like_atoms'_initial-state_shifts_from_this_one_eV": [0.0, 0.12], "correction_for_the_hole's_images_already_included_eV": 0.0}}], "agreement_of_the_functionals": {"shifts_whose_sign_they_agree_on": 5, "shifts_whose_sign_they_disagree_on": 0, "other_shifts_within_0.1_eV_of_zero_in_one_or_more": 4, "their_mean_span": "0.12 eV, or 43% of the shifts' mean size"}, "clean_face's_top_atoms'_binding_energies_in_r²SCAN_eV": ["W bonded to 10 W, 0.0 Å deep: 31.16", "W bonded to 14 W, 2.2 Å deep: 31.40"], "structure": {"about": "In Å, with z along the outward normal. The atoms with lines are numbered, and the rest of the species and the slab's nearest atoms follow.", "cell_ang": [[10.951, 0.0, 0.0], [-3.65, 10.325, 0.0], [0.0, 0.0, 24.0]], "atoms": ["Hf1 0.00 0.00 0.00", "N2 1.64 -1.34 -0.30", "C3 1.83 2.52 -0.84", "N4 0.25 0.23 2.06", "C5 -2.96 0.03 0.40", "W6 2.08 4.19 -2.61", "W7 1.16 6.76 -2.63", "W8 0.28 1.63 -2.51", "W9 1.19 -1.01 -2.52", "C 1.32 1.05 2.61", "C -0.47 -0.41 3.13", "H 0.92 1.83 3.28", "H 2.02 0.44 3.21", "H 1.89 1.54 1.83", "H 0.18 -1.05 3.74", "H -1.28 -1.03 2.76", "H -0.91 0.34 3.82", "N 0.50 2.07 -0.39", "C -0.24 3.08 0.35", "H 1.94 3.61 -0.55", "H 2.67 2.04 -0.29", "H -1.27 2.76 0.51", "H -0.29 4.04 -0.22", "H 0.23 3.29 1.31", "C 2.92 -0.87 0.22", "C 1.45 -2.69 0.24", "H 3.08 0.19 0.01", "H 3.76 -1.44 -0.26", "H 3.00 -1.04 1.30", "H 0.49 -3.11 -0.04", "H 2.24 -3.37 -0.15", "H 1.55 -2.69 1.34", "C -2.22 -2.22 0.45", "N -1.94 -0.89 -0.13", "H -1.49 -2.96 0.14", "H -2.26 -2.18 1.55", "H -3.20 -2.58 0.09", "H -2.78 1.05 0.04", "H -3.96 -0.24 0.04", "H -2.96 0.03 1.50", "H 2.43 5.88 -1.51", "W 3.02 1.62 -2.63", "W -1.58 -0.99 -2.47", "W 0.29 9.35 -2.64", "W -0.70 4.22 -2.65", "W -1.55 6.73 -2.65", "W 0.26 5.48 -4.80", "W 1.18 2.90 -4.80", "W 2.08 8.06 -4.80", "W 3.00 5.49 -4.80", "W 3.91 6.76 -2.64", "W -2.47 1.61 -2.66", "W 0.24 -2.26 -4.79", "W 2.08 0.32 -4.79", "W 4.86 4.17 -2.64", "W -0.64 0.29 -4.78", "W 2.97 9.36 -2.67", "W -0.67 -3.58 -2.67", "W -0.66 8.07 -4.80", "W 3.91 2.90 -4.79", "W -1.55 2.88 -4.79", "W 5.73 1.62 -2.64"]}, "run_times": ["the ground state of a slab in VASP, in PBEsol and then RPBE and then r²SCAN (101 atoms): 8,737 s on 16 vCPUs (AMD EPYC).", "a core hole of a slab in VASP, in PBEsol and then RPBE and then r²SCAN, 9 runs (101 atoms): 4,754 to 12,411 s each on 16 vCPUs (AMD EPYC, Intel Xeon)."]}